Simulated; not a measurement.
{"formula": "BaCuN", "space_group": "P4_2/mmc", "property": "band gap", "method": {"name": "HSE06, without phonons or spin–orbit coupling", "program": "dft", "known_error": "In our tests HSE06 closed several narrow gaps, of up to 0.3 eV, and an optical one of 0.75 eV. A zero can also be false where the real crystal has a lower symmetry."}, "notes": ["The calculation keeps the crystal's symmetry, so it could miss a gap that needs orbitals or charges to order, or atoms to pair."], "caution": "The crystal's structure or ground state is in some doubt; see the notes after the results.", "values": {"band_gap_eV": 0.0}, "structure": {"cell": {"a": 3.775, "c": 8.203}, "sites": [["Ba", "2e", 0, 0, 0.25], ["Cu", "2b", 0.5, 0.5, 0], ["N", "2c", 0, 0.5, 0]], "relaxed_in": "r²SCAN", "starting_structure": "a calculated one from the Alexandria database"}, "ground_state": {"method": "r²SCAN", "program": "dft", "energy_above_hull_meV_per_atom": 99, "band_gap_eV": 0.0, "magnetic_order": "none"}, "notes_on_the_results": {"notes": ["The bands touch, cross or nearly do, so any gap is under 0.05 eV.", "The band edges aren't followed once the gap has closed, so how far the bands overlap or have crossed is unknown.", "The remaining notes are on the crystal's structure and ground state.", "The crystal lies 99 meV per atom above another structure of this formula, a measured one (COD 1005050) in space group C2/c.", "The ground state's bands, in r²SCAN, touch or overlap only slightly, and that functional can close a real gap."]}, "run_times": {"this_property": ["HSE06 single point with band energies, 2 runs (6 atoms, 128 k-points): 12 s (bands at 9 k-points) and 22 s (bands at 10 k-points) on 16 vCPUs.", "HSE06 single point (6 atoms, 128 k-points): 7 s on 16 vCPUs (AMD EPYC).", "Together these used 11 vCPU-minutes."]}}